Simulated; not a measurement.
{"formula": "La2Pt6SiSb", "space_group": "Pmmn", "property": "relaxed structure and formation energy", "method": {"name": "r²SCAN", "program": "our DFT code", "known_error": "On alloys and other crystals with few anions or none in our tests, it missed measured formation enthalpies by 0.05 eV per atom and volumes by 1.5% on average. Its competing phases and elements may have used any of our builds. Put on one zero, their energies agreed within 0.13 meV per atom in nine of ten, but about one magnetic run in fifty ended in another state."}, "notes": ["A learned potential took the relaxation's first steps, and DFT finished it. No distortion of lower symmetry was looked for, except any that an order of spins or orbitals brings, so the crystal may be unstable against one.", "The values with spin–orbit coupling rest on a further run, with no atom moved. All the others leave it out. In our tests on six compounds, our DFT code and VASP differed by 0.01 eV per atom on average in the coupling's effect on the formation energy.", "The hull is built from a list of measured and predicted phases of these elements, in the same method. Most of those were relaxed by a learned potential and then loosely by DFT, which in a few left the potential's cell as it was.", "In our tests the cohesive energies of 22 transition metals missed by 0.4 eV per atom on average, and a compound carries its elements' errors in proportion.", "The states at the Fermi level are averaged over about 0.1 eV.", "A label such as Pt1 counts that element's sites, in the structure's order.", "Our list of phases has no other structure of this formula, so none was compared."], "structure": {"origin_choice": 2, "cell": {"a": 5.564, "b": 8.628, "c": 8.707}, "sites": [["La", "4e", 0.25, 0.5036, 0.2327], ["Pt", "4e", 0.25, 0.0005, 0.6091], ["Pt", "4f", 0.0072, 0.25, 0.9663], ["Pt", "4f", 0.5024, 0.25, 0.5085], ["Si", "2a", 0.25, 0.25, 0.7416], ["Sb", "2b", 0.25, 0.75, 0.781]], "relaxed_in": "r²SCAN", "before_relaxation": {"source": "a calculated one from the Alexandria database", "space_group": "Pmmn", "origin_choice": 2, "cell": {"a": 5.611, "b": 8.67, "c": 8.739}, "sites": [["La", "4e", 0.25, 0.5041, 0.2343], ["Pt", "4e", 0.25, 0.0007, 0.6089], ["Pt", "4f", 0.0065, 0.25, 0.9654], ["Pt", "4f", 0.5025, 0.25, 0.5076], ["Si", "2a", 0.25, 0.25, 0.7418], ["Sb", "2b", 0.25, 0.75, 0.7817]]}}, "values": {"formation_energy_eV_per_atom": -1.037, "energy_above_hull_meV_per_atom": 57, "cohesive_energy_eV_per_atom": 5.95, "band_gap_eV": 0.0, "states_at_fermi_level_per_eV_per_atom": 0.36, "unenhanced_sommerfeld_coefficient_mJ_per_K2_per_mol_of_atoms": 0.84, "density_g_per_cm3": 12.7, "volume_Å3_per_atom": 20.9, "magnetic_order": "none", "formation_energy_with_spin_orbit_eV_per_atom": -1.001, "band_gap_with_spin_orbit_eV": 0.0, "states_at_fermi_level_with_spin_orbit_per_eV_per_atom": 0.38, "dimensions_of_bonding": 3, "is_polar": false, "nearest_neighbours_Å": {"Pt–Si": 2.38, "Pt–Sb": 2.62, "La–Pt": 3.09}, "neighbours": {"La": "11 Pt at 3.09 to 3.54 Å, 2 Si at 3.51 Å and 2 Sb at 3.54 Å", "Pt1": "1 Si at 2.44 Å, 1 Sb at 2.63 Å, 4 Pt (2 at 2.72 and 2 at 2.76 Å) and 3 La (2 at 3.10 and 1 at 3.28 Å)", "Pt2": "1 Si at 2.38 Å, 1 Sb at 2.62 Å, 2 Pt at 2.70 and 2.86 Å and 4 La (2 at 3.09 and 2 at 3.46 Å)", "Pt3": "1 Si at 2.47 Å, 6 Pt (2 at 2.72, 3 at 2.76 and 1 at 2.81 Å), 1 Sb at 2.87 Å and 4 La (2 at 3.39 and 2 at 3.54 Å)", "Si": "6 Pt (2 at 2.38, 2 at 2.44 and 2 at 2.47 Å)", "Sb": "6 Pt (2 at 2.62, 2 at 2.63 and 2 at 2.87 Å) and 4 La at 3.54 Å"}, "lowest_mixture_of_other_formulas": [{"formula": "La2Pt8Si", "space_group": "Amm2", "share_of_atoms": 0.555, "formation_energy_eV_per_atom": -1.033, "structure_is_from": "OQMD"}, {"formula": "LaPtSb", "space_group": "P6_3mc", "share_of_atoms": 0.257, "formation_energy_eV_per_atom": -1.339, "structure_is_by_analogy": true}, {"formula": "La3Pt23Si11", "space_group": "Fm-3m", "share_of_atoms": 0.167, "formation_energy_eV_per_atom": -0.992, "structure_is_by_analogy": true}, {"formula": "PtSb2", "space_group": "Pa-3", "share_of_atoms": 0.022, "formation_energy_eV_per_atom": -0.53, "structure_is_from": "the Materials Project"}], "energy_above_that_mixture_meV_per_atom": 57}, "notes_on_the_results": {"notes": ["The formation energy is relative to double hcp La, fcc Pt, diamond Si and rhombohedral Sb.", "No lower state came from starting with parallel spins."]}, "run_times": {"relaxation_and_ground_state": ["The learned potential PET-MAD, first guess at the structure, which DFT may not use (20 atoms): 21 s on 4 vCPUs (AMD EPYC).", "Our DFT code, r²SCAN single point, 2 runs (20 atoms): 26 s (24 k-points, spin-polarised) and 33 s (72 k-points, light settings) on 4 vCPUs (Intel Xeon).", "Our DFT code, r²SCAN single point, 3 runs (20 atoms): from 12 s (72 k-points, spin-polarised, light settings) to 32 s (192 k-points) on 16 vCPUs (Intel Xeon), summing to 64 s.", "Our DFT code, r²SCAN relaxation (20 atoms, 90 k-points, 6 steps): 34 s on 16 vCPUs (Intel Xeon).", "Our DFT code, r²SCAN single point with band energies (20 atoms, 120 k-points, bands at 120 k-points): 45 s on 16 vCPUs (Intel Xeon).", "Our DFT code, r²SCAN single point with density of states (20 atoms, 54 k-points, 432-point k-mesh for the density of states): 20 s on 16 vCPUs (Intel Xeon).", "Our DFT code, r²SCAN+SOC single point with density of states (20 atoms, 54 k-points, 432-point k-mesh for the density of states): 2.3 min on 16 vCPUs (Intel Xeon).", "Together these used 85 vCPU-minutes."]}}